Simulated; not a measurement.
{"formula": "CaNb2O4", "space_group": "Pbcm", "property": "point defect", "of": {"defect": "F on O's site", "site": ["O", "4d", 0.4941, 0.6402, 0.25]}, "method": {"name": "HSE06 supercell at one k-point, with the atoms relaxed from where r²SCAN left them after a search in PBEsol, and corrected for its size, with r²SCAN's changes of energy in a larger supercell of 224 atoms", "program": "VASP 6.6.1, with our DFT code for the band gap and the permittivities, and pydefect 0.10.1 for the correction", "known_error": "Twenty donors' levels were 0.13 eV from measured ones on average, but the eight deeper than 0.1 eV were 0.3 off and the worst 1.2; those tests had no larger supercell and no relaxation in the hybrid."}, "notes": ["The study in r²SCAN has these doubts. A charge more negative than −1 would be unusual for this defect, and isn't counted. Its last electrons may be trapped on the host's atoms beside it. Whether a charge more negative than −1 is stable isn't known, since that turns on an energy that this method can't give. The hybrid started only from its structures, so a level beside a charge of −2 isn't settled here either.", "Only the nearest neighbours are listed, so longer bonds may be left out. An element's sites are numbered in the order in which the structure lists them.", "The remaining notes are on the crystal's structure and ground state.", "The gap in r²SCAN is typically 20 to 30% too narrow, by our tests."], "caution": "Some of these results are doubtful; see the notes after them.", "structure": {"cell": {"a": 5.058, "b": 11.898, "c": 5.844}, "sites": [["Ca", "4d", 0.1915, 0.0037, 0.25], ["Nb", "4c", 0.3439, 0.25, 0], ["Nb", "4d", 0.1597, 0.7464, 0.25], ["O", "4d", 0.4861, 0.8565, 0.25], ["O", "4d", 0.4941, 0.6402, 0.25], ["O", "8e", 0.0074, 0.1379, 0.5043]], "relaxed_in": "r²SCAN", "starting_structure": "a measured one from the Crystallography Open Database"}, "values": {"host_band_gap_eV": 2.07, "stable_charges": [1, -1], "further_charges_may_be_stable": true, "transition_levels": [{"charges": "+1/-1", "above_valence_band_eV": 0.79, "below_conduction_band_eV": 1.28}]}, "ground_state": {"method": "r²SCAN", "program": "our DFT code", "energy_above_hull_meV_per_atom": 0, "magnetic_order": "none"}, "notes_on_the_results": {"notes": ["Charges from +1 to −3 were calculated, in a supercell of 112 atoms whose images lie 11.7 Å apart. There, at one mean-value k-point, away from Γ, VASP relaxed 65 defect structures with PBEsol, and then, with r²SCAN, the best at each charge that the defect held. A relaxation stops, often at its first step in the second functional, once it is predicted to gain under 4 meV more in the first or 8 meV in the second, and that gain is counted. One that runs out of steps may have up to 50 meV left. The size correction (after Kumagai and Oba) uses a static permittivity of 7.8 to 14.0 by axis. Each of three sites of O had its own search through the charges. The numbers here are for the site O2, on which the defect costs least in r²SCAN, to within 0.05 eV, at a charge of −1.", "VASP then relaxed the perfect cell and six of the defect's structures in HSE06, on the same lattice. The perfect cell's atoms moved by up to 0.02 Å, which gained 0.18 eV, and the defect's structures were given the same moves beforehand. The valence-band top is the perfect cell's highest level, moved by r²SCAN's step from its k-point to the true top. The gap of 2.07 eV is HSE06's by our DFT code on r²SCAN's structure, less the 0.01 eV by which relaxing narrowed it at the cell's k-point.", "With r²SCAN, VASP also relaxed the states that are stable or nearly so in a larger supercell, of 224 atoms whose images lie 15.5 Å apart, and corrected them likewise. That changed their energies by −0.02 eV at +1, +0.03 eV at 0, 0.00 eV at −1, −0.02 eV at −2 and −0.03 eV at −3. HSE06 wasn't run in that cell, and its energies at those charges are given the same changes.", "As the Fermi level rises through the gap, the defect's charge seems to go from +1 to −1, then −2. (+1/−1) lies 0.79 eV above the valence-band top and 1.28 eV below the conduction-band bottom. It takes more than one electron at once (negative U), and there the charge 0 lies 0.18 eV higher. (−1/−2) isn't settled, and came out 1.70 eV above the valence-band top and 0.38 eV below the conduction-band bottom.", "Counting from the valence-band top, the study from r²SCAN's energies, in HSE06's gap of 2.08 eV on r²SCAN's structure, has (+1/−1) at 0.80 eV; (−1/−2) at 1.72 eV. Not all of that study's levels are settled.", "At a charge of +1, it has 3 Nb at 2.26 Å, 1 Ca at 2.32 Å and 1 O at 2.70 Å, where O had 3 Nb at 2.11 Å, 1 Ca at 2.28 Å and 1 O at 2.54 Å. At a charge of −1, it has 3 Ca at 2.31 to 2.55 Å, 3 O at 2.45 to 2.71 Å and 1 Nb at 2.58 Å, where O had 3 Nb at 2.11 Å, 1 Ca at 2.28 Å and 1 O at 2.54 Å (of which 2 Nb are now 3.34 to 3.58 Å away and 1 O is now 3.94 Å away), and lies 1.6 Å off the site. At a charge of −2, with one unpaired electron and 64% of the atoms' spin on two Nb, it has 3 Ca at 2.26 to 2.42 Å, 3 O at 2.42 to 2.72 Å and 1 Nb at 2.65 Å, where O had 3 Nb at 2.11 Å, 1 Ca at 2.28 Å and 1 O at 2.54 Å (of which 2 Nb are now 3.44 to 3.72 Å away and 1 O is now 4.06 Å away), and lies 1.7 Å off the site.", "The defect's own relaxation in HSE06 gained 0.00 eV at +1, 0.09 eV at 0, 0.01 eV at −1, 0.02 eV at −2 and 0.04 eV at −3.", "The following capture's numbers are only for information, and aren't settled, since one of its two states isn't counted as stable. At a charge of +1 the defect can capture an electron from the conduction-band bottom, which frees 1.10 eV. The atoms then move, by 3.3 amu^½ Å in mass-weighted distance, and give 0.75 eV to phonons, so the emission peaks at 0.35 eV. Of that relaxation, 0.07 eV is the correction for the cell's size, mostly for the ions' polarisation beyond it. The motion and its forces are only those within the cell. By the forces that set off that motion, the phonons' mean energy is 34 meV, and so the Huang–Rhys factor is 22. That makes the band 0.37 eV wide at half its height in the cold, and 0.50 eV at 300 K. The two states' parabolas cross 0.04 eV up, which is the classical barrier to capture without light. Any error in HSE06's gap passes into these energies. This capture is at the level (+1/0), 0.97 eV above the valence-band top and 1.10 eV below the conduction-band bottom. That isn't among the levels above, since the state at a charge of 0 misses being stable by 0.18 eV where it comes nearest. In that state, with one unpaired electron and 65% of the atoms' spin on one Nb, it has 1 Ca at 2.27 Å, 2 Nb at 2.29 to 2.32 Å and 2 O at 2.60 Å, where O had 3 Nb at 2.11 Å, 1 Ca at 2.28 Å and 1 O at 2.54 Å (of which 1 Nb is now 2.94 Å away and 1 O is now 3.11 Å away), and lies 0.7 Å off the site.", "The levels on the other sites are only for information, and are from r²SCAN's energies in the first supercell, counted from HSE06's valence-band top. On O1 it costs 0.19 eV more in mid-gap, and has (+1/−1) at 0.90 eV; (−1/−2) at 1.83 eV. On O3 it costs 0.69 eV more in mid-gap, and has (+1/0) unsettled at 0.97 eV; (0/−1) at 1.03 eV; (−1/−2) at 1.82 eV."]}, "run_times": {"this_property": ["Our DFT code, r²SCAN single point (28 atoms, 24 k-points): 13 s on 4 vCPUs (AMD EPYC).", "Our DFT code, HSE06 single point with band energies (28 atoms, 24 k-points, bands at 6 k-points): 2.9 min on 16 vCPUs (AMD EPYC).", "Our DFT code, r²SCAN single point with band energies (28 atoms, 64 k-points, bands at 4 k-points): 30 s on 4 vCPUs (AMD EPYC).", "Our DFT code, r²SCAN DFPT Γ-point phonons, permittivity and Born charges with their ground state (28 atoms, 48 k-points, further k-points of its own for the field's response): 2.2 min on 16 vCPUs (AMD EPYC).", "pydefect, finite-size charge corrections, 155 runs: 1 to 6 s each on 4 vCPUs, summing to 8.2 min.", "Its runs, timed or not, include those on the perfect crystal, and the semilocal search for the defect's structures."]}}